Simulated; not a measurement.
{"formula": "C4H11NO4", "space_group": "P2_1", "property": "electric field gradients and quadrupole couplings", "method": {"name": "r²SCAN+rVV10", "program": "dft", "known_error": "In our tests on 74 crystals, 83 quadrupole couplings of various elements lay typically 10% from the measured ones, and within 25% four times in five, though small ones can be far off."}, "notes": ["The gradients are for atoms at rest. Vzz is the tensor's principal value of largest size. A coupling is the size of eQVzz/h, for the isotope's tabulated quadrupole moment Q (Stone, IAEA, INDC(NDS)-0833, 2021). A site's number counts its element's sites in the structure's order.", "Our tests had no ²H, and no ¹⁴N in a molecule. Where water or a CH₃, NH₃ or NH₄ group turns, a measured coupling is an average, and can be far smaller.", "The remaining notes are on the crystal's structure and ground state.", "In a crystal of molecules, the gap in r²SCAN+rVV10 was typically 35 to 45% narrower than by G₀W₀ in our tests."], "caution": "Some of these results are doubtful; see the notes after them.", "structure": {"cell": {"a": 5.838, "b": 14.165, "c": 7.215, "beta": 97.95}, "sites": [["C", "2a", 0.0217, 0, 0.0904], ["C", "2a", 0.1028, 0.4613, 0.0937], ["C", "2a", 0.1791, 0.0806, 0.0444], ["C", "2a", 0.2505, 0.3753, 0.0695], ["C", "2a", 0.2655, 0.0587, 0.5576], ["C", "2a", 0.2775, 0.7523, 0.4417], ["C", "2a", 0.4226, 0.1393, 0.6384], ["C", "2a", 0.4436, 0.6742, 0.5145], ["H", "2a", -0.0025, 0.7027, 0.5494], ["H", "2a", -0.0089, 0.8211, 0.5325], ["H", "2a", 0.0251, 0.9412, 0.8159], ["H", "2a", 0.1053, 0.5311, 0.8284], ["H", "2a", 0.115, 0.4791, 0.5255], ["H", "2a", 0.1447, 0.3135, 0.029], ["H", "2a", 0.1753, 0.7658, 0.7055], ["H", "2a", 0.206, 0.9461, 0.3136], ["H", "2a", 0.1834, 0.6976, 0.977], ["H", "2a", 0.1874, 0.7356, 0.303], ["H", "2a", 0.2068, 0.5177, 0.1659], ["H", "2a", 0.2228, 0.1954, 0.8052], ["H", "2a", 0.3139, 0.3896, 0.7899], ["H", "2a", 0.3609, 0.3599, 0.2007], ["H", "2a", 0.3602, 0.4446, 0.4928], ["H", "2a", 0.3495, 0.615, 0.5647], ["H", "2a", 0.3665, 0.8192, 0.4349], ["H", "2a", 0.432, 0.6744, 0.9362], ["H", "2a", 0.434, 0.1994, 0.367], ["H", "2a", 0.4558, 0.6108, 0.2457], ["H", "2a", 0.4796, 0.8332, 0.0681], ["H", "2a", 0.4977, 0.4516, 0.9388], ["O", "2a", 0.0575, 0.0783, 0.4997], ["O", "2a", 0.0792, 0.1557, 0.9817], ["O", "2a", 0.1405, 0.9246, 0.1882], ["O", "2a", 0.2173, 0.4232, 0.537], ["O", "2a", 0.2998, 0.2165, 0.6991], ["O", "2a", 0.3216, 0.7269, 0.9364], ["O", "2a", 0.3538, 0.978, 0.5453], ["O", "2a", 0.3942, 0.0682, 0.0632], ["N", "2a", 0.0975, 0.7636, 0.5676], ["N", "2a", 0.4048, 0.3886, 0.9239]], "relaxed_in": "r²SCAN+rVV10", "starting_structure": "a measured one from the Crystallography Open Database"}, "values": {"sites": {"C1": {"Vzz_1e21_V_per_m2": 3.16, "asymmetry": 0.19}, "C2": {"Vzz_1e21_V_per_m2": 0.82, "asymmetry": 0.75}, "C3": {"Vzz_1e21_V_per_m2": 4.14, "asymmetry": 0.4}, "C4": {"Vzz_1e21_V_per_m2": 3.66, "asymmetry": 0.29}, "C5": {"Vzz_1e21_V_per_m2": 4.18, "asymmetry": 0.4}, "C6": {"Vzz_1e21_V_per_m2": 3.83, "asymmetry": 0.25}, "C7": {"Vzz_1e21_V_per_m2": 3.1, "asymmetry": 0.16}, "C8": {"Vzz_1e21_V_per_m2": -0.76, "asymmetry": 0.82}, "H1": {"Vzz_1e21_V_per_m2": 2.53, "asymmetry": 0.04, "isotope": "2H", "quadrupole_coupling_size_MHz": 0.175, "highest_NQR_line_MHz": 0.133}, "H2": {"Vzz_1e21_V_per_m2": 2.68, "asymmetry": 0.05, "isotope": "2H", "quadrupole_coupling_size_MHz": 0.185, "highest_NQR_line_MHz": 0.141}, "H3": {"Vzz_1e21_V_per_m2": 2.71, "asymmetry": 0.05, "isotope": "2H", "quadrupole_coupling_size_MHz": 0.187, "highest_NQR_line_MHz": 0.143}, "H4": {"Vzz_1e21_V_per_m2": 2.57, "asymmetry": 0.06, "isotope": "2H", "quadrupole_coupling_size_MHz": 0.177, "highest_NQR_line_MHz": 0.136}, "H5": {"Vzz_1e21_V_per_m2": 3.1, "asymmetry": 0.13, "isotope": "2H", "quadrupole_coupling_size_MHz": 0.214, "highest_NQR_line_MHz": 0.168}, "H6": {"Vzz_1e21_V_per_m2": 2.67, "asymmetry": 0.09, "isotope": "2H", "quadrupole_coupling_size_MHz": 0.185, "highest_NQR_line_MHz": 0.143}, "H7": {"Vzz_1e21_V_per_m2": 2.6, "asymmetry": 0.05, "isotope": "2H", "quadrupole_coupling_size_MHz": 0.179, "highest_NQR_line_MHz": 0.137}, "H8": {"Vzz_1e21_V_per_m2": 3.4, "asymmetry": 0.17, "isotope": "2H", "quadrupole_coupling_size_MHz": 0.235, "highest_NQR_line_MHz": 0.186}, "H9": {"Vzz_1e21_V_per_m2": 3.13, "asymmetry": 0.13, "isotope": "2H", "quadrupole_coupling_size_MHz": 0.216, "highest_NQR_line_MHz": 0.169}, "H10": {"Vzz_1e21_V_per_m2": 2.69, "asymmetry": 0.08, "isotope": "2H", "quadrupole_coupling_size_MHz": 0.186, "highest_NQR_line_MHz": 0.143}, "H11": {"Vzz_1e21_V_per_m2": 2.78, "asymmetry": 0.03, "isotope": "2H", "quadrupole_coupling_size_MHz": 0.192, "highest_NQR_line_MHz": 0.146}, "H12": {"Vzz_1e21_V_per_m2": 3.13, "asymmetry": 0.18, "isotope": "2H", "quadrupole_coupling_size_MHz": 0.216, "highest_NQR_line_MHz": 0.172}, "H13": {"Vzz_1e21_V_per_m2": 2.6, "asymmetry": 0.05, "isotope": "2H", "quadrupole_coupling_size_MHz": 0.18, "highest_NQR_line_MHz": 0.137}, "H14": {"Vzz_1e21_V_per_m2": 2.72, "asymmetry": 0.07, "isotope": "2H", "quadrupole_coupling_size_MHz": 0.188, "highest_NQR_line_MHz": 0.144}, "H15": {"Vzz_1e21_V_per_m2": 3.39, "asymmetry": 0.12, "isotope": "2H", "quadrupole_coupling_size_MHz": 0.235, "highest_NQR_line_MHz": 0.183}, "H16": {"Vzz_1e21_V_per_m2": 2.74, "asymmetry": 0.05, "isotope": "2H", "quadrupole_coupling_size_MHz": 0.189, "highest_NQR_line_MHz": 0.144}, "H17": {"Vzz_1e21_V_per_m2": 2.78, "asymmetry": 0.04, "isotope": "2H", "quadrupole_coupling_size_MHz": 0.192, "highest_NQR_line_MHz": 0.146}, "H18": {"Vzz_1e21_V_per_m2": 3.29, "asymmetry": 0.12, "isotope": "2H", "quadrupole_coupling_size_MHz": 0.227, "highest_NQR_line_MHz": 0.178}, "H19": {"Vzz_1e21_V_per_m2": 2.71, "asymmetry": 0.04, "isotope": "2H", "quadrupole_coupling_size_MHz": 0.187, "highest_NQR_line_MHz": 0.143}, "H20": {"Vzz_1e21_V_per_m2": 2.64, "asymmetry": 0.06, "isotope": "2H", "quadrupole_coupling_size_MHz": 0.183, "highest_NQR_line_MHz": 0.14}, "H21": {"Vzz_1e21_V_per_m2": 2.78, "asymmetry": 0.04, "isotope": "2H", "quadrupole_coupling_size_MHz": 0.192, "highest_NQR_line_MHz": 0.146}, "H22": {"Vzz_1e21_V_per_m2": 2.39, "asymmetry": 0.02, "isotope": "2H", "quadrupole_coupling_size_MHz": 0.165, "highest_NQR_line_MHz": 0.125}, "O1": {"Vzz_1e21_V_per_m2": -11.9, "asymmetry": 0.54, "isotope": "17O", "quadrupole_coupling_size_MHz": 7.37, "highest_NQR_line_MHz": 2.1}, "O2": {"Vzz_1e21_V_per_m2": -11.8, "asymmetry": 0.68, "isotope": "17O", "quadrupole_coupling_size_MHz": 7.29, "highest_NQR_line_MHz": 2.03}, "O3": {"Vzz_1e21_V_per_m2": -16.2, "asymmetry": 0.98, "isotope": "17O", "quadrupole_coupling_size_MHz": 10.0, "highest_NQR_line_MHz": 2.66}, "O4": {"Vzz_1e21_V_per_m2": -12.5, "asymmetry": 0.84, "isotope": "17O", "quadrupole_coupling_size_MHz": 7.73, "highest_NQR_line_MHz": 2.1}, "O5": {"Vzz_1e21_V_per_m2": 16.0, "asymmetry": 0.99, "isotope": "17O", "quadrupole_coupling_size_MHz": 9.9, "highest_NQR_line_MHz": 2.62}, "O6": {"Vzz_1e21_V_per_m2": -12.6, "asymmetry": 0.81, "isotope": "17O", "quadrupole_coupling_size_MHz": 7.78, "highest_NQR_line_MHz": 2.12}, "O7": {"Vzz_1e21_V_per_m2": -12.1, "asymmetry": 0.6, "isotope": "17O", "quadrupole_coupling_size_MHz": 7.48, "highest_NQR_line_MHz": 2.11}, "O8": {"Vzz_1e21_V_per_m2": -12.2, "asymmetry": 0.52, "isotope": "17O", "quadrupole_coupling_size_MHz": 7.57, "highest_NQR_line_MHz": 2.17}, "N1": {"Vzz_1e21_V_per_m2": 2.21, "asymmetry": 0.33, "Vzz_axis": "towards a neighbouring C", "isotope": "14N", "quadrupole_coupling_size_MHz": 1.09, "highest_NQR_line_MHz": 0.911}, "N2": {"Vzz_1e21_V_per_m2": 2.42, "asymmetry": 0.25, "Vzz_axis": "towards a neighbouring C", "isotope": "14N", "quadrupole_coupling_size_MHz": 1.2, "highest_NQR_line_MHz": 0.974}}}, "ground_state": {"method": "r²SCAN+rVV10", "program": "dft", "energy_above_hull_meV_per_atom": 89, "magnetic_order": "none"}, "notes_on_the_results": {"notes": ["By Löwdin's projections, N1's p orbital along the axis of Vzz holds 1.28 electrons, and the two across it 1.41 each on average; N2's p orbital along the axis of Vzz holds 1.27 electrons, and the two across it 1.42 each on average. These counts move charge from anions to cations, so they compare only between sites with like neighbours, and to about 0.03 electron. In our tests an imbalance of under 0.2 electron followed the gradient poorly.", "Where the asymmetry is near 1, Vzz's sign and axis say little."]}, "run_times": {"this_property": ["r²SCAN+rVV10 single point with electric field gradients (80 atoms, 80 k-points): 18 s on 16 vCPUs (AMD EPYC).", "r²SCAN+rVV10 single point (80 atoms, 80 k-points): 1.9 min on 16 vCPUs (Intel Xeon).", "Together these used 35 vCPU-minutes."]}}